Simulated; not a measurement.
{"formula": "FeAl3", "space_group": "Cmcm", "property": "magnetic moments under pressure", "method": {"name": "r²SCAN, from cells of slightly less and more volume with the shape and atoms relaxed, at 0 K", "program": "dft", "known_error": "In our tests of r²SCAN on three strongly magnetic metals, the net moment's fall with pressure was within 12% of the measured one in two of them, but three times too small in YFe₂, and in 29 crystals whose d ln m/d ln V was 1 or more, another meta-GGA found no magnetic order in half, and typically differed by a factor of two in the rest."}, "notes": ["The remaining notes are on the crystal's structure and ground state.", "r²SCAN puts the magnetic metals Cr, Fe and Co too low in energy beside many of their compounds, so one that has been made can seem unstable, most of all where that element is among its competing phases.", "r²SCAN can give a metal moments that are too large, or that the real one lacks, and can choose the wrong order."], "caution": "The crystal's structure or ground state is in some doubt; see the notes after the results.", "values": {"log_moment_slope_with_log_volume": 2.66, "hydrostatic_bulk_modulus_GPa": 109}, "structure": {"cell": {"a": 3.007, "b": 9.192, "c": 8.14}, "sites": [["Fe", "4c", 0, 0.2432, 0.25], ["Al", "4c", 0, 0.9581, 0.25], ["Al", "8f", 0, 0.3592, 0.543]], "relaxed_in": "r²SCAN", "starting_structure": "a calculated one from the Alexandria database"}, "ground_state": {"method": "r²SCAN", "program": "dft", "energy_above_hull_meV_per_atom": 58, "magnetic_order": "antiferromagnetic"}, "notes_on_the_results": {"notes": ["With 2% less and more volume (steps of 0.02 in ln V), and the shape and atoms relaxed, in the same magnetic order, the pressure changes by +2.28 and −2.09 GPa, which is a bulk modulus of 109 GPa. Each 1% of volume changes a by 0.50%, b by 0.20% and c by 0.31%.", "The integral of the spin density's size, which is 0.43 μB per atom, changes by −5.43% when squeezed and by +5.20% when stretched, so d ln m/d ln V is 2.66.", "The remaining notes are on the crystal's structure and ground state.", "Another structure of this formula, one built by analogy with a form of FeGa₃, in space group P4_2/mnm, lies 39 meV per atom below the crystal."]}, "run_times": {"this_property": ["r²SCAN relaxation in a fixed cell, 6 runs (32 atoms, 192 k-points, spin-polarised): from 43 s (1 step) to 77 s (4 steps) on 16 vCPUs, summing to 6.0 min."]}}